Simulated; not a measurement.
{"material": "amorphous Ba₀.₅Zn₀.₅O₀.₇₃N₀.₁₈ on GaN", "family": "amorphous insulators on GaN and silicon carbide", "design": {"channel": "GaN", "host": "Ba", "guest": "Zn", "share": 0.5, "nitrogen": 0.2}, "what": "one periodic stack of amorphous Ba₀.₅Zn₀.₅O₀.₇₃N₀.₁₈ and GaN(0001), with two interfaces", "formula": "Ba30Ga120Zn30H18N132O51", "method": "Quenched from the melt with the learned potential PET-MAD, and partly relaxed in r²SCAN with the channel's inner planes held. The barriers use this stack's line-up, HSE06 edges for the channel, and dielectric-dependent PBE0 edges for the vibrating glass. The channel is two mirrored halves, whose backs are capped with hydrogen and face each other across a gap.", "check_against_measurements": {"summary": "Barriers for holes were compared with 18 photoemission values from three groups, mostly of simple oxides on GaN. A change of insulator within one group's values was 0.63 eV off, against 1.03 eV for predicting no change, but among the metal oxides alone it was hardly better than predicting no change. Barriers for electrons failed the same check (1.6 eV off, no better than no change), and oxynitrides, the interface's own dipole and the other properties are unchecked.", "properties": {"barrier for holes": {"bar": "missed, with an error in a change of 0.63 eV, where 0.5 was allowed and predicting no change gives 1.03", "least_change_taken_as_resolved": "0.65 eV"}}, "failed": {"barrier for electrons": "an error in a change of 1.63 eV, against a bar of 0.50 and 1.60 for predicting no change"}}, "known_limit": "Against 12 measured cases on GaN and SiC, ten of this method's conduction edges were within about 0.8 eV, as often high as low. MgO's was about 3 eV too low, and that of an oxide of Al and Ti 1.5 eV too high. So a change in the barrier for electrons between insulators was no better than predicting none.", "caveats": ["By our own rule, a cell is partly crystallised if its cations' strongest Bragg peak is over half a perfect crystal's. Glassy ones have 0.15 to 0.4 of it, and some lie between.", "The hybrid's gaps of these glasses can miss those of real films by about 2 eV either way. Silica's is 9.9 eV against a measured 8.9 (Afanas'ev and Stesmans, 2000), and MgO's barriers on GaN are 2.3 eV for holes and 0.1 for electrons, against a measured 1.2 and 2.8 (Supardan and colleagues, 2019)."], "against_photoemission": "This very pair wasn't compared. In the check's ZnO on GaN, the barrier for holes is 0.71 eV below one group's measured value. Nitrogen moves the valence edge, and this design may miss by another amount.", "quench_ps": 13.8, "partly_crystallised": false, "strongest_bragg_peak_of_the_cations": 0.158, "barriers_ev": {"electrons": 0.039, "holes": -0.046}, "r2scan_gap_at_one_k_point_ev": 0.926, "largest_force_left_ev_angstrom": 0.218, "structure_from_learned_potential": {"lattice_angstrom": [[9.567, 5.524, 0.0], [-9.567, 5.524, 0.0], [0.0, 0.0, 53.932]], "sites_fractional": [["Ga", 0.0047, 0.5076, 0.5213], ["Ga", 0.1664, 0.8425, 0.5223], ["Ga", 0.997, 0.0018, 0.5228], ["Ga", 0.1661, 0.3314, 0.5195], ["Ga", 0.3347, 0.6728, 0.5214], ["Ga", 0.3367, 0.1685, 0.518], ["Ga", 0.4943, 0.4967, 0.5197], ["Ga", 0.6648, 0.8299, 0.521], ["Ga", 0.4992, 0.998, 0.5197], ["Ga", 0.6745, 0.3387, 0.5219], ["Ga", 0.8339, 0.6684, 0.5216], ["Ga", 0.8294, 0.1658, 0.5117], ["N", 0.1688, 0.6749, 0.5093], ["N", 0.3344, 0.0002, 0.5079], ["N", 0.1656, 0.165, 0.5083], ["N", 0.3293, 0.5026, 0.5083], ["N", 0.5014, 0.8334, 0.5084], ["N", 0.5055, 0.3356, 0.508], ["N", 0.6651, 0.6644, 0.5087], ["N", 0.8312, 0.9983, 0.5084], ["N", 0.6632, 0.1673, 0.5071], ["N", 0.838, 0.504, 0.5088], ["N", 0.9974, 0.8368, 0.5093], ["N", 0.999, 0.3352, 0.5084], ["Ga", 0.1675, 0.6687, 0.4729], ["Ga", 0.3326, 0.999, 0.472], ["Ga", 0.1659, 0.1657, 0.4722], ["Ga", 0.3335, 0.5013, 0.4722], ["Ga", 0.5001, 0.8328, 0.4723], ["Ga", 0.5013, 0.3341, 0.4721], ["Ga", 0.6669, 0.666, 0.4726], ["Ga", 0.8334, 0.9966, 0.4715], ["Ga", 0.6633, 0.167, 0.471], ["Ga", 0.8338, 0.5008, 0.4727], ["Ga", 0.9998, 0.8334, 0.473], ["Ga", 0.0025, 0.3365, 0.4713], ["N", 0.0, 0.5, 0.4602], ["N", 0.1667, 0.8333, 0.4602], ["N", 0.0, 0.0, 0.4602], ["N", 0.1667, 0.3333, 0.4602], ["N", 0.3333, 0.6667, 0.4602], ["N", 0.3333, 0.1667, 0.4602], ["N", 0.5, 0.5, 0.4602], ["N", 0.6667, 0.8333, 0.4602], ["N", 0.5, 0.0, 0.4602], ["N", 0.6667, 0.3333, 0.4602], ["N", 0.8333, 0.6667, 0.4602], ["N", 0.8333, 0.1667, 0.4602], ["Ga", 0.0, 0.5, 0.4239], ["Ga", 0.1667, 0.8333, 0.4239], ["Ga", 0.0, 0.0, 0.4239], ["Ga", 0.1667, 0.3333, 0.4239], ["Ga", 0.3333, 0.6667, 0.4239], ["Ga", 0.3333, 0.1667, 0.4239], ["Ga", 0.5, 0.5, 0.4239], ["Ga", 0.6667, 0.8333, 0.4239], ["Ga", 0.5, 0.0, 0.4239], ["Ga", 0.6667, 0.3333, 0.4239], ["Ga", 0.8333, 0.6667, 0.4239], ["Ga", 0.8333, 0.1667, 0.4239], ["N", 0.1667, 0.6667, 0.4121], ["N", 0.3333, 1.0, 0.4121], ["N", 0.1667, 0.1667, 0.4121], ["N", 0.3333, 0.5, 0.4121], ["N", 0.5, 0.8333, 0.4121], ["N", 0.5, 0.3333, 0.4121], ["N", 0.6667, 0.6667, 0.4121], ["N", 0.8333, 1.0, 0.4121], ["N", 0.6667, 0.1667, 0.4121], ["N", 0.8333, 0.5, 0.4121], ["N", 0.0, 0.8333, 0.4121], ["N", 1.0, 0.3333, 0.4121], ["Ga", 0.1667, 0.6667, 0.3758], ["Ga", 0.3333, 1.0, 0.3758], ["Ga", 0.1667, 0.1667, 0.3758], ["Ga", 0.3333, 0.5, 0.3758], ["Ga", 0.5, 0.8333, 0.3758], ["Ga", 0.5, 0.3333, 0.3758], ["Ga", 0.6667, 0.6667, 0.3758], ["Ga", 0.8333, 1.0, 0.3758], ["Ga", 0.6667, 0.1667, 0.3758], ["Ga", 0.8333, 0.5, 0.3758], ["Ga", 0.0, 0.8333, 0.3758], ["Ga", 1.0, 0.3333, 0.3758], ["N", 0.0, 0.5, 0.3639], ["N", 0.1667, 0.8333, 0.3639], ["N", 0.0, 0.0, 0.3639], ["N", 0.1667, 0.3333, 0.3639], ["N", 0.3333, 0.6667, 0.3639], ["N", 0.3333, 0.1667, 0.3639], ["N", 0.5, 0.5, 0.3639], ["N", 0.6667, 0.8333, 0.3639], ["N", 0.5, 0.0, 0.3639], ["N", 0.6667, 0.3333, 0.3639], ["N", 0.8333, 0.6667, 0.3639], ["N", 0.8333, 0.1667, 0.3639], ["Ga", 0.0, 0.5, 0.3276], ["Ga", 0.1667, 0.8333, 0.3276], ["Ga", 0.0, 0.0, 0.3276], ["Ga", 0.1667, 0.3333, 0.3276], ["Ga", 0.3333, 0.6667, 0.3276], ["Ga", 0.3333, 0.1667, 0.3276], ["Ga", 0.5, 0.5, 0.3276], ["Ga", 0.6667, 0.8333, 0.3276], ["Ga", 0.5, 0.0, 0.3276], ["Ga", 0.6667, 0.3333, 0.3276], ["Ga", 0.8333, 0.6667, 0.3276], ["Ga", 0.8333, 0.1667, 0.3276], ["N", 0.1667, 0.6667, 0.3157], ["N", 0.3333, 1.0, 0.3157], ["N", 0.1667, 0.1667, 0.3157], ["N", 0.3333, 0.5, 0.3157], ["N", 0.5, 0.8333, 0.3157], ["N", 0.5, 0.3333, 0.3157], ["N", 0.6667, 0.6667, 0.3157], ["N", 0.8333, 1.0, 0.3157], ["N", 0.6667, 0.1667, 0.3157], ["N", 0.8333, 0.5, 0.3157], ["N", 0.0, 0.8333, 0.3157], ["N", 1.0, 0.3333, 0.3157], ["H", 0.3333, 1.0, 0.2968], ["H", 0.1667, 0.1667, 0.2968], ["H", 0.3333, 0.5, 0.2968], ["H", 0.5, 0.8333, 0.2968], ["H", 0.6667, 0.6667, 0.2968], ["H", 0.6667, 0.1667, 0.2968], ["H", 0.8333, 0.5, 0.2968], ["H", 0.0, 0.8333, 0.2968], ["H", 1.0, 0.3333, 0.2968], ["Ga", 0.9942, 0.4969, 0.9986], ["Ga", 0.166, 0.8321, 0.9997], ["Ga", 0.0004, 0.0008, 0.0012], ["Ga", 0.162, 0.3384, 0.9994], ["Ga", 0.3347, 0.6682, 0.0104], ["Ga", 0.3361, 0.1732, 0.9984], ["Ga", 0.5, 0.5016, 0.9982], ["Ga", 0.6703, 0.8359, 0.9992], ["Ga", 0.4994, 0.9985, 0.0006], ["Ga", 0.6645, 0.3322, 0.9989], ["Ga", 0.8288, 0.6642, 0.9986], ["Ga", 0.8326, 0.1664, 0.9997], ["N", 0.1636, 0.6646, 0.0123], ["N", 0.3319, 0.0021, 0.0115], ["N", 0.1688, 0.1725, 0.0115], ["N", 0.3323, 0.4988, 0.0123], ["N", 0.5033, 0.8353, 0.0129], ["N", 0.5006, 0.3362, 0.0114], ["N", 0.6645, 0.667, 0.0115], ["N", 0.8338, 0.0014, 0.0124], ["N", 0.6652, 0.1662, 0.0117], ["N", 0.8309, 0.4991, 0.0114], ["N", 0.9987, 0.8307, 0.0113], ["N", 0.9968, 0.3344, 0.0119], ["Ga", 0.1623, 0.6661, 0.0491], ["Ga", 0.3331, 0.001, 0.0478], ["Ga", 0.1676, 0.1674, 0.0478], ["Ga", 0.3335, 0.4958, 0.0491], ["Ga", 0.5044, 0.8372, 0.0494], ["Ga", 0.5004, 0.3334, 0.0476], ["Ga", 0.6666, 0.6665, 0.0475], ["Ga", 0.8336, 0.0006, 0.0482], ["Ga", 0.6673, 0.1678, 0.0479], ["Ga", 0.8325, 0.4997, 0.0475], ["Ga", 0.9991, 0.8325, 0.0478], ["Ga", 0.9995, 0.3334, 0.0479], ["N", 0.0, 0.5, 0.06], ["N", 0.1667, 0.8333, 0.06], ["N", 0.0, 0.0, 0.06], ["N", 0.1667, 0.3333, 0.06], ["N", 0.3333, 0.6667, 0.06], ["N", 0.3333, 0.1667, 0.06], ["N", 0.5, 0.5, 0.06], ["N", 0.6667, 0.8333, 0.06], ["N", 0.5, 0.0, 0.06], ["N", 0.6667, 0.3333, 0.06], ["N", 0.8333, 0.6667, 0.06], ["N", 0.8333, 0.1667, 0.06], ["Ga", 0.0, 0.5, 0.0963], ["Ga", 0.1667, 0.8333, 0.0963], ["Ga", 0.0, 0.0, 0.0963], ["Ga", 0.1667, 0.3333, 0.0963], ["Ga", 0.3333, 0.6667, 0.0963], ["Ga", 0.3333, 0.1667, 0.0963], ["Ga", 0.5, 0.5, 0.0963], ["Ga", 0.6667, 0.8333, 0.0963], ["Ga", 0.5, 0.0, 0.0963], ["Ga", 0.6667, 0.3333, 0.0963], ["Ga", 0.8333, 0.6667, 0.0963], ["Ga", 0.8333, 0.1667, 0.0963], ["N", 0.1667, 0.6667, 0.1082], ["N", 0.3333, 1.0, 0.1082], ["N", 0.1667, 0.1667, 0.1082], ["N", 0.3333, 0.5, 0.1082], ["N", 0.5, 0.8333, 0.1082], ["N", 0.5, 0.3333, 0.1082], ["N", 0.6667, 0.6667, 0.1082], ["N", 0.8333, 1.0, 0.1082], ["N", 0.6667, 0.1667, 0.1082], ["N", 0.8333, 0.5, 0.1082], ["N", 0.0, 0.8333, 0.1082], ["N", 1.0, 0.3333, 0.1082], ["Ga", 0.1667, 0.6667, 0.1445], ["Ga", 0.3333, 1.0, 0.1445], ["Ga", 0.1667, 0.1667, 0.1445], ["Ga", 0.3333, 0.5, 0.1445], ["Ga", 0.5, 0.8333, 0.1445], ["Ga", 0.5, 0.3333, 0.1445], ["Ga", 0.6667, 0.6667, 0.1445], ["Ga", 0.8333, 1.0, 0.1445], ["Ga", 0.6667, 0.1667, 0.1445], ["Ga", 0.8333, 0.5, 0.1445], ["Ga", 0.0, 0.8333, 0.1445], ["Ga", 1.0, 0.3333, 0.1445], ["N", 0.0, 0.5, 0.1563], ["N", 0.1667, 0.8333, 0.1563], ["N", 0.0, 0.0, 0.1563], ["N", 0.1667, 0.3333, 0.1563], ["N", 0.3333, 0.6667, 0.1563], ["N", 0.3333, 0.1667, 0.1563], ["N", 0.5, 0.5, 0.1563], ["N", 0.6667, 0.8333, 0.1563], ["N", 0.5, 0.0, 0.1563], ["N", 0.6667, 0.3333, 0.1563], ["N", 0.8333, 0.6667, 0.1563], ["N", 0.8333, 0.1667, 0.1563], ["Ga", 0.0, 0.5, 0.1926], ["Ga", 0.1667, 0.8333, 0.1926], ["Ga", 0.0, 0.0, 0.1926], ["Ga", 0.1667, 0.3333, 0.1926], ["Ga", 0.3333, 0.6667, 0.1926], ["Ga", 0.3333, 0.1667, 0.1926], ["Ga", 0.5, 0.5, 0.1926], ["Ga", 0.6667, 0.8333, 0.1926], ["Ga", 0.5, 0.0, 0.1926], ["Ga", 0.6667, 0.3333, 0.1926], ["Ga", 0.8333, 0.6667, 0.1926], ["Ga", 0.8333, 0.1667, 0.1926], ["N", 0.1667, 0.6667, 0.2045], ["N", 0.3333, 1.0, 0.2045], ["N", 0.1667, 0.1667, 0.2045], ["N", 0.3333, 0.5, 0.2045], ["N", 0.5, 0.8333, 0.2045], ["N", 0.5, 0.3333, 0.2045], ["N", 0.6667, 0.6667, 0.2045], ["N", 0.8333, 1.0, 0.2045], ["N", 0.6667, 0.1667, 0.2045], ["N", 0.8333, 0.5, 0.2045], ["N", 0.0, 0.8333, 0.2045], ["N", 1.0, 0.3333, 0.2045], ["H", 0.3333, 1.0, 0.2234], ["H", 0.1667, 0.1667, 0.2234], ["H", 0.3333, 0.5, 0.2234], ["H", 0.5, 0.8333, 0.2234], ["H", 0.6667, 0.6667, 0.2234], ["H", 0.6667, 0.1667, 0.2234], ["H", 0.8333, 0.5, 0.2234], ["H", 0.0, 0.8333, 0.2234], ["H", 1.0, 0.3333, 0.2234], ["O", 0.7214, 0.4111, 0.6994], ["Ba", 0.4082, 0.6004, 0.8765], ["N", 0.9914, 0.8728, 0.805], ["Ba", 0.8242, 0.8954, 0.5958], ["N", 0.3354, 0.1762, 0.9615], ["O", 0.6373, 0.6251, 0.602], ["N", 0.6464, 0.1253, 0.9148], ["Zn", 0.1632, 0.0414, 0.5682], ["O", 0.6604, 0.3234, 0.9643], ["Zn", 0.516, 0.8505, 0.57], ["Ba", 0.7419, 0.5539, 0.6336], ["O", 0.1762, 0.908, 0.8984], ["N", 0.5314, 0.3841, 0.9092], ["N", 0.1411, 0.4214, 0.6788], ["O", 0.6041, 0.8321, 0.8913], ["O", 0.0262, 0.508, 0.5553], ["Zn", 0.4399, 0.979, 0.7533], ["O", 0.8201, 0.6573, 0.556], ["O", 0.1586, 0.326, 0.5537], ["O", 0.9777, 0.677, 0.7341], ["Zn", 0.1186, 0.2582, 0.7472], ["Ba", 0.3889, 0.2768, 0.7711], ["Zn", 0.1731, 0.1923, 0.9587], ["O", 0.6777, 0.8502, 0.9657], ["Ba", 0.0112, 0.8339, 0.9369], ["O", 0.6239, 0.0136, 0.6688], ["Zn", 0.4933, 0.3447, 0.9459], ["Ba", 0.8013, 0.5908, 0.8208], ["Ba", 0.0529, 0.657, 0.8805], ["Ba", 0.9671, 0.3258, 0.9292], ["Zn", 0.3223, 0.3213, 0.569], ["N", 0.2346, 0.1884, 0.5985], ["Ba", 0.138, 0.7729, 0.7764], ["Zn", 0.0835, 0.9944, 0.8299], ["Ba", 0.0499, 0.4934, 0.6396], ["O", 0.3173, 0.5244, 0.8293], ["Ba", 0.4785, 0.3396, 0.6819], ["O", 0.8373, 0.9336, 0.7662], ["O", 0.5274, 0.2747, 0.6371], ["O", 0.99, 0.021, 0.5565], ["O", 0.9811, 0.2908, 0.7331], ["O", 0.8717, 0.8186, 0.6415], ["Zn", 0.5175, 0.1756, 0.5618], ["Ba", 0.5281, 0.8932, 0.819], ["Zn", 0.4858, 0.5549, 0.8152], ["O", 0.0363, 0.5571, 0.8201], ["O", 0.3386, 0.69, 0.5564], ["Zn", 0.1159, 0.2575, 0.6106], ["Ba", 0.2659, 0.6358, 0.9525], ["N", 0.7, 0.3199, 0.5564], ["O", 0.5556, 0.451, 0.801], ["O", 0.4692, 0.4832, 0.5537], ["N", 0.9058, 0.0198, 0.915], ["O", 0.8247, 0.1616, 0.9656], ["Ba", 0.7569, 0.1944, 0.7031], ["Ba", 0.5636, 0.7706, 0.7435], ["O", 0.1792, 0.4618, 0.602], ["Ba", 0.1225, 0.9541, 0.6478], ["O", 0.118, 0.122, 0.8529], ["Zn", 0.2173, 0.6314, 0.8307], ["O", 0.1911, 0.7688, 0.6416], ["Ba", 0.8188, 0.1537, 0.771], ["Ba", 0.3709, 0.8761, 0.6797], ["Zn", 0.6562, 0.2985, 0.9106], ["O", 0.8886, 0.502, 0.6041], ["Zn", 0.6492, 0.1391, 0.9509], ["Ba", 0.4117, 0.9127, 0.895], ["O", 0.381, 0.6896, 0.708], ["Ba", 0.6378, 0.6749, 0.9351], ["O", 0.1884, 0.8256, 0.9657], ["Ba", 0.8987, 0.2659, 0.5738], ["Ba", 0.8223, 0.8872, 0.867], ["Zn", 0.3908, 0.2385, 0.6165], ["Ba", 0.1115, 0.5464, 0.7194], ["Zn", 0.845, 0.0068, 0.9504], ["O", 0.4888, 0.981, 0.9664], ["Zn", 0.3383, 0.0098, 0.9584], ["Zn", 0.7123, 0.5207, 0.8932], ["O", 0.3479, 0.1725, 0.5526], ["N", 0.8489, 0.4897, 0.913], ["Zn", 0.801, 0.5813, 0.7165], ["O", 0.9591, 0.0759, 0.6848], ["O", 0.0091, 0.014, 0.9672], ["O", 0.5117, 0.0042, 0.5539], ["O", 0.333, 0.774, 0.8528], ["Ba", 0.6396, 0.1044, 0.627], ["O", 0.6172, 0.033, 0.7395], ["O", 0.4811, 0.4982, 0.9646], ["Zn", 0.6374, 0.631, 0.5667], ["O", 0.2477, 0.6196, 0.9079], ["Zn", 0.7342, 0.0191, 0.9082], ["O", 0.8071, 0.0585, 0.8162], ["O", 0.163, 0.876, 0.5557], ["O", 0.2957, 0.0618, 0.6865], ["O", 0.0004, 0.5065, 0.9646], ["Zn", 0.9451, 0.135, 0.6538], ["Ba", 0.4339, 0.6282, 0.6188], ["N", 0.132, 0.2276, 0.7811], ["O", 0.6459, 0.743, 0.8213], ["Zn", 0.2846, 0.0792, 0.7202], ["Zn", 0.2083, 0.5055, 0.5665], ["O", 0.5687, 0.8825, 0.6043], ["N", 0.2912, 0.0167, 0.7518], ["O", 0.4022, 0.8285, 0.7774], ["O", 0.4908, 0.5674, 0.6628], ["O", 0.23, 0.2362, 0.7216], ["Zn", 0.1149, 0.2604, 0.696], ["Ba", 0.0707, 0.2927, 0.8241], ["Zn", 0.0378, 0.0332, 0.7833], ["Zn", 0.8093, 0.4962, 0.5722], ["Ba", 0.2201, 0.1445, 0.8953], ["Ba", 0.7013, 0.8173, 0.6739], ["O", 0.6591, 0.8158, 0.555], ["O", 0.8025, 0.6462, 0.8669], ["Zn", 0.8293, 0.4969, 0.9493], ["Zn", 0.8063, 0.889, 0.8034], ["Ba", 0.1394, 0.7187, 0.5881], ["O", 0.7317, 0.7121, 0.7151], ["Ba", 0.9622, 0.9038, 0.7276], ["N", 0.9266, 0.1832, 0.6224], ["O", 0.1558, 0.3492, 0.9648], ["Zn", 0.3373, 0.5485, 0.682], ["O", 0.8178, 0.6521, 0.9647]]}, "structure_after_r2scan": {"lattice_angstrom": [[9.567, 5.524, 0.0], [-9.567, 5.524, 0.0], [0.0, 0.0, 53.932]], "sites_fractional": [["Ga", 0.0053, 0.5072, 0.5209], ["Ga", 0.1653, 0.8398, 0.522], ["Ga", 0.999, 0.0015, 0.5229], ["Ga", 0.167, 0.3306, 0.52], ["Ga", 0.3348, 0.6717, 0.521], ["Ga", 0.3378, 0.1668, 0.5181], ["Ga", 0.4943, 0.496, 0.5202], ["Ga", 0.6663, 0.8297, 0.5209], ["Ga", 0.4974, 0.9957, 0.5196], ["Ga", 0.6758, 0.3372, 0.5221], ["Ga", 0.8329, 0.6667, 0.5218], ["Ga", 0.8289, 0.1656, 0.5127], ["N", 0.1699, 0.6741, 0.509], ["N", 0.3331, 0.9982, 0.5076], ["N", 0.1671, 0.165, 0.5084], ["N", 0.33, 0.5017, 0.5084], ["N", 0.5024, 0.8325, 0.5082], ["N", 0.5062, 0.3359, 0.5084], ["N", 0.6643, 0.663, 0.5088], ["N", 0.8329, 0.9989, 0.5087], ["N", 0.6623, 0.1652, 0.5072], ["N", 0.8377, 0.5033, 0.5086], ["N", 0.9965, 0.8351, 0.5092], ["N", 0.9998, 0.3341, 0.5087], ["Ga", 0.1677, 0.6687, 0.4727], ["Ga", 0.3325, 0.9988, 0.472], ["Ga", 0.1662, 0.1657, 0.4723], ["Ga", 0.3335, 0.501, 0.4723], ["Ga", 0.5002, 0.8329, 0.4723], ["Ga", 0.5016, 0.3344, 0.4724], ["Ga", 0.6667, 0.6656, 0.4727], ["Ga", 0.8336, 0.9972, 0.4718], ["Ga", 0.6636, 0.1668, 0.4712], ["Ga", 0.8337, 0.5008, 0.4727], ["Ga", 0.9995, 0.8332, 0.4731], ["Ga", 0.0023, 0.3361, 0.4716], ["N", 0.0, 0.5, 0.4602], ["N", 0.1667, 0.8333, 0.4602], ["N", 0.0, 0.0, 0.4602], ["N", 0.1667, 0.3333, 0.4602], ["N", 0.3333, 0.6667, 0.4602], ["N", 0.3333, 0.1667, 0.4602], ["N", 0.5, 0.5, 0.4602], ["N", 0.6667, 0.8333, 0.4602], ["N", 0.5, 0.0, 0.4602], ["N", 0.6667, 0.3333, 0.4602], ["N", 0.8333, 0.6667, 0.4602], ["N", 0.8333, 0.1667, 0.4602], ["Ga", 0.0, 0.5, 0.4239], ["Ga", 0.1667, 0.8333, 0.4239], ["Ga", 0.0, 0.0, 0.4239], ["Ga", 0.1667, 0.3333, 0.4239], ["Ga", 0.3333, 0.6667, 0.4239], ["Ga", 0.3333, 0.1667, 0.4239], ["Ga", 0.5, 0.5, 0.4239], ["Ga", 0.6667, 0.8333, 0.4239], ["Ga", 0.5, 0.0, 0.4239], ["Ga", 0.6667, 0.3333, 0.4239], ["Ga", 0.8333, 0.6667, 0.4239], ["Ga", 0.8333, 0.1667, 0.4239], ["N", 0.1667, 0.6667, 0.4121], ["N", 0.3333, 1.0, 0.4121], ["N", 0.1667, 0.1667, 0.4121], ["N", 0.3333, 0.5, 0.4121], ["N", 0.5, 0.8333, 0.4121], ["N", 0.5, 0.3333, 0.4121], ["N", 0.6667, 0.6667, 0.4121], ["N", 0.8333, 1.0, 0.4121], ["N", 0.6667, 0.1667, 0.4121], ["N", 0.8333, 0.5, 0.4121], ["N", 0.0, 0.8333, 0.4121], ["N", 1.0, 0.3333, 0.4121], ["Ga", 0.1667, 0.6667, 0.3758], ["Ga", 0.3333, 1.0, 0.3758], ["Ga", 0.1667, 0.1667, 0.3758], ["Ga", 0.3333, 0.5, 0.3758], ["Ga", 0.5, 0.8333, 0.3758], ["Ga", 0.5, 0.3333, 0.3758], ["Ga", 0.6667, 0.6667, 0.3758], ["Ga", 0.8333, 1.0, 0.3758], ["Ga", 0.6667, 0.1667, 0.3758], ["Ga", 0.8333, 0.5, 0.3758], ["Ga", 0.0, 0.8333, 0.3758], ["Ga", 1.0, 0.3333, 0.3758], ["N", 0.0, 0.5, 0.3639], ["N", 0.1667, 0.8333, 0.3639], ["N", 0.0, 0.0, 0.3639], ["N", 0.1667, 0.3333, 0.3639], ["N", 0.3333, 0.6667, 0.3639], ["N", 0.3333, 0.1667, 0.3639], ["N", 0.5, 0.5, 0.3639], ["N", 0.6667, 0.8333, 0.3639], ["N", 0.5, 0.0, 0.3639], ["N", 0.6667, 0.3333, 0.3639], ["N", 0.8333, 0.6667, 0.3639], ["N", 0.8333, 0.1667, 0.3639], ["Ga", 0.0, 0.5, 0.3276], ["Ga", 0.1667, 0.8333, 0.3276], ["Ga", 0.0, 0.0, 0.3276], ["Ga", 0.1667, 0.3333, 0.3276], ["Ga", 0.3333, 0.6667, 0.3276], ["Ga", 0.3333, 0.1667, 0.3276], ["Ga", 0.5, 0.5, 0.3276], ["Ga", 0.6667, 0.8333, 0.3276], ["Ga", 0.5, 0.0, 0.3276], ["Ga", 0.6667, 0.3333, 0.3276], ["Ga", 0.8333, 0.6667, 0.3276], ["Ga", 0.8333, 0.1667, 0.3276], ["N", 0.1667, 0.6667, 0.3157], ["N", 0.3333, 1.0, 0.3157], ["N", 0.1667, 0.1667, 0.3157], ["N", 0.3333, 0.5, 0.3157], ["N", 0.5, 0.8333, 0.3157], ["N", 0.5, 0.3333, 0.3157], ["N", 0.6667, 0.6667, 0.3157], ["N", 0.8333, 1.0, 0.3157], ["N", 0.6667, 0.1667, 0.3157], ["N", 0.8333, 0.5, 0.3157], ["N", 0.0, 0.8333, 0.3157], ["N", 1.0, 0.3333, 0.3157], ["H", 0.3333, 1.0, 0.2968], ["H", 0.1667, 0.1667, 0.2968], ["H", 0.3333, 0.5, 0.2968], ["H", 0.5, 0.8333, 0.2968], ["H", 0.6667, 0.6667, 0.2968], ["H", 0.6667, 0.1667, 0.2968], ["H", 0.8333, 0.5, 0.2968], ["H", 0.0, 0.8333, 0.2968], ["H", 1.0, 0.3333, 0.2968], ["Ga", 0.9945, 0.4956, 0.9987], ["Ga", 0.1664, 0.8309, 0.9997], ["Ga", 0.0002, 0.9993, 0.0014], ["Ga", 0.1619, 0.3363, 0.9993], ["Ga", 0.3352, 0.6677, 0.0102], ["Ga", 0.3361, 0.1716, 0.998], ["Ga", 0.5003, 0.5, 0.9981], ["Ga", 0.6713, 0.8352, 0.9992], ["Ga", 0.4997, 0.9979, 0.0001], ["Ga", 0.6646, 0.3304, 0.9987], ["Ga", 0.8291, 0.6623, 0.9986], ["Ga", 0.833, 0.1654, 0.9995], ["N", 0.1638, 0.6635, 0.0124], ["N", 0.3326, 0.0013, 0.0114], ["N", 0.1693, 0.1711, 0.0115], ["N", 0.3327, 0.498, 0.0122], ["N", 0.5039, 0.8349, 0.0127], ["N", 0.5006, 0.3345, 0.0112], ["N", 0.665, 0.6659, 0.0114], ["N", 0.8342, 0.0008, 0.0125], ["N", 0.6655, 0.1649, 0.0116], ["N", 0.8306, 0.4972, 0.0115], ["N", 0.9987, 0.8292, 0.0114], ["N", 0.997, 0.333, 0.012], ["Ga", 0.1624, 0.666, 0.049], ["Ga", 0.3333, 0.0011, 0.0476], ["Ga", 0.1677, 0.1674, 0.0476], ["Ga", 0.3335, 0.4957, 0.0488], ["Ga", 0.5045, 0.8373, 0.0492], ["Ga", 0.5003, 0.3331, 0.0474], ["Ga", 0.6667, 0.6664, 0.0474], ["Ga", 0.8336, 0.0007, 0.0481], ["Ga", 0.6673, 0.1676, 0.0477], ["Ga", 0.8323, 0.4994, 0.0475], ["Ga", 0.999, 0.8322, 0.0477], ["Ga", 0.9993, 0.3331, 0.0478], ["N", 0.0, 0.5, 0.06], ["N", 0.1667, 0.8333, 0.06], ["N", 0.0, 0.0, 0.06], ["N", 0.1667, 0.3333, 0.06], ["N", 0.3333, 0.6667, 0.06], ["N", 0.3333, 0.1667, 0.06], ["N", 0.5, 0.5, 0.06], ["N", 0.6667, 0.8333, 0.06], ["N", 0.5, 0.0, 0.06], ["N", 0.6667, 0.3333, 0.06], ["N", 0.8333, 0.6667, 0.06], ["N", 0.8333, 0.1667, 0.06], ["Ga", 0.0, 0.5, 0.0963], ["Ga", 0.1667, 0.8333, 0.0963], ["Ga", 0.0, 0.0, 0.0963], ["Ga", 0.1667, 0.3333, 0.0963], ["Ga", 0.3333, 0.6667, 0.0963], ["Ga", 0.3333, 0.1667, 0.0963], ["Ga", 0.5, 0.5, 0.0963], ["Ga", 0.6667, 0.8333, 0.0963], ["Ga", 0.5, 0.0, 0.0963], ["Ga", 0.6667, 0.3333, 0.0963], ["Ga", 0.8333, 0.6667, 0.0963], ["Ga", 0.8333, 0.1667, 0.0963], ["N", 0.1667, 0.6667, 0.1082], ["N", 0.3333, 1.0, 0.1082], ["N", 0.1667, 0.1667, 0.1082], ["N", 0.3333, 0.5, 0.1082], ["N", 0.5, 0.8333, 0.1082], ["N", 0.5, 0.3333, 0.1082], ["N", 0.6667, 0.6667, 0.1082], ["N", 0.8333, 1.0, 0.1082], ["N", 0.6667, 0.1667, 0.1082], ["N", 0.8333, 0.5, 0.1082], ["N", 0.0, 0.8333, 0.1082], ["N", 1.0, 0.3333, 0.1082], ["Ga", 0.1667, 0.6667, 0.1445], ["Ga", 0.3333, 1.0, 0.1445], ["Ga", 0.1667, 0.1667, 0.1445], ["Ga", 0.3333, 0.5, 0.1445], ["Ga", 0.5, 0.8333, 0.1445], ["Ga", 0.5, 0.3333, 0.1445], ["Ga", 0.6667, 0.6667, 0.1445], ["Ga", 0.8333, 1.0, 0.1445], ["Ga", 0.6667, 0.1667, 0.1445], ["Ga", 0.8333, 0.5, 0.1445], ["Ga", 0.0, 0.8333, 0.1445], ["Ga", 1.0, 0.3333, 0.1445], ["N", 0.0, 0.5, 0.1563], ["N", 0.1667, 0.8333, 0.1563], ["N", 0.0, 0.0, 0.1563], ["N", 0.1667, 0.3333, 0.1563], ["N", 0.3333, 0.6667, 0.1563], ["N", 0.3333, 0.1667, 0.1563], ["N", 0.5, 0.5, 0.1563], ["N", 0.6667, 0.8333, 0.1563], ["N", 0.5, 0.0, 0.1563], ["N", 0.6667, 0.3333, 0.1563], ["N", 0.8333, 0.6667, 0.1563], ["N", 0.8333, 0.1667, 0.1563], ["Ga", 0.0, 0.5, 0.1926], ["Ga", 0.1667, 0.8333, 0.1926], ["Ga", 0.0, 0.0, 0.1926], ["Ga", 0.1667, 0.3333, 0.1926], ["Ga", 0.3333, 0.6667, 0.1926], ["Ga", 0.3333, 0.1667, 0.1926], ["Ga", 0.5, 0.5, 0.1926], ["Ga", 0.6667, 0.8333, 0.1926], ["Ga", 0.5, 0.0, 0.1926], ["Ga", 0.6667, 0.3333, 0.1926], ["Ga", 0.8333, 0.6667, 0.1926], ["Ga", 0.8333, 0.1667, 0.1926], ["N", 0.1667, 0.6667, 0.2045], ["N", 0.3333, 1.0, 0.2045], ["N", 0.1667, 0.1667, 0.2045], ["N", 0.3333, 0.5, 0.2045], ["N", 0.5, 0.8333, 0.2045], ["N", 0.5, 0.3333, 0.2045], ["N", 0.6667, 0.6667, 0.2045], ["N", 0.8333, 1.0, 0.2045], ["N", 0.6667, 0.1667, 0.2045], ["N", 0.8333, 0.5, 0.2045], ["N", 0.0, 0.8333, 0.2045], ["N", 1.0, 0.3333, 0.2045], ["H", 0.3333, 1.0, 0.2234], ["H", 0.1667, 0.1667, 0.2234], ["H", 0.3333, 0.5, 0.2234], ["H", 0.5, 0.8333, 0.2234], ["H", 0.6667, 0.6667, 0.2234], ["H", 0.6667, 0.1667, 0.2234], ["H", 0.8333, 0.5, 0.2234], ["H", 0.0, 0.8333, 0.2234], ["H", 1.0, 0.3333, 0.2234], ["O", 0.7647, 0.3851, 0.6993], ["Ba", 0.4107, 0.5712, 0.8794], ["N", 0.9931, 0.83, 0.8053], ["Ba", 0.8382, 0.8994, 0.5962], ["N", 0.3347, 0.1735, 0.9611], ["O", 0.632, 0.6373, 0.6029], ["N", 0.6484, 0.1163, 0.9139], ["Zn", 0.1688, 0.0331, 0.5686], ["O", 0.6594, 0.3186, 0.9641], ["Zn", 0.5268, 0.8551, 0.5698], ["Ba", 0.7403, 0.5365, 0.6274], ["O", 0.1928, 0.8999, 0.9016], ["N", 0.5324, 0.3823, 0.9085], ["N", 0.1344, 0.3517, 0.6767], ["O", 0.6069, 0.8162, 0.8923], ["O", 0.0212, 0.5148, 0.5546], ["Zn", 0.4458, 0.9362, 0.753], ["O", 0.8142, 0.6501, 0.556], ["O", 0.1671, 0.3269, 0.5542], ["O", 0.9908, 0.6472, 0.7351], ["Zn", 0.1199, 0.2261, 0.7502], ["Ba", 0.3816, 0.2318, 0.7753], ["Zn", 0.1709, 0.188, 0.9582], ["O", 0.6797, 0.8485, 0.9657], ["Ba", 0.0104, 0.8291, 0.9372], ["O", 0.6276, 0.965, 0.6691], ["Zn", 0.4936, 0.341, 0.9455], ["Ba", 0.8062, 0.5542, 0.8232], ["Ba", 0.0624, 0.6482, 0.8824], ["Ba", 0.9709, 0.3238, 0.9288], ["Zn", 0.3301, 0.3095, 0.5697], ["N", 0.2443, 0.1767, 0.5987], ["Ba", 0.1455, 0.7326, 0.777], ["Zn", 0.0824, 0.9511, 0.8308], ["Ba", 0.0582, 0.4856, 0.6396], ["O", 0.3186, 0.4871, 0.8327], ["Ba", 0.5136, 0.3292, 0.6824], ["O", 0.8329, 0.8865, 0.7668], ["O", 0.5395, 0.2597, 0.6371], ["O", 0.9978, 0.0214, 0.5566], ["O", 0.9771, 0.2436, 0.7347], ["O", 0.8977, 0.7932, 0.6389], ["Zn", 0.5269, 0.1735, 0.5623], ["Ba", 0.5268, 0.848, 0.8203], ["Zn", 0.484, 0.5099, 0.8181], ["O", 0.0352, 0.5085, 0.8208], ["O", 0.3453, 0.6898, 0.5559], ["Zn", 0.1341, 0.2542, 0.6121], ["Ba", 0.2647, 0.629, 0.9526], ["N", 0.7089, 0.3158, 0.5562], ["O", 0.5563, 0.4069, 0.804], ["O", 0.4636, 0.4848, 0.5546], ["N", 0.9173, 0.0209, 0.915], ["O", 0.8259, 0.1592, 0.9654], ["Ba", 0.7694, 0.1467, 0.7024], ["Ba", 0.5546, 0.7157, 0.7425], ["O", 0.2099, 0.4652, 0.6031], ["Ba", 0.1414, 0.9358, 0.6502], ["O", 0.1142, 0.0802, 0.8535], ["Zn", 0.2141, 0.5925, 0.8329], ["O", 0.2217, 0.7469, 0.6474], ["Ba", 0.8062, 0.0979, 0.7712], ["Ba", 0.3838, 0.8488, 0.6855], ["Zn", 0.6524, 0.2891, 0.9103], ["O", 0.9121, 0.4975, 0.603], ["Zn", 0.651, 0.1352, 0.9503], ["Ba", 0.4218, 0.8995, 0.895], ["O", 0.3494, 0.6247, 0.7099], ["Ba", 0.6389, 0.6723, 0.9354], ["O", 0.1882, 0.8217, 0.9659], ["Ba", 0.9247, 0.2793, 0.5756], ["Ba", 0.8215, 0.8715, 0.866], ["Zn", 0.399, 0.2236, 0.6171], ["Ba", 0.0825, 0.4902, 0.7164], ["Zn", 0.8476, 0.0055, 0.9503], ["O", 0.4889, 0.9793, 0.966], ["Zn", 0.3365, 0.0055, 0.9575], ["Zn", 0.7221, 0.5168, 0.8938], ["O", 0.3534, 0.1666, 0.5524], ["N", 0.8537, 0.4823, 0.9135], ["Zn", 0.8174, 0.553, 0.7163], ["O", 0.9794, 0.0408, 0.6851], ["O", 0.0086, 0.0098, 0.9675], ["O", 0.499, 0.9942, 0.5536], ["O", 0.3287, 0.7449, 0.8532], ["Ba", 0.6629, 0.0984, 0.63], ["O", 0.6132, 0.974, 0.7361], ["O", 0.4817, 0.4946, 0.9646], ["Zn", 0.6372, 0.6323, 0.5677], ["O", 0.2413, 0.5906, 0.9083], ["Zn", 0.7426, 0.0132, 0.9079], ["O", 0.8075, 0.0128, 0.8173], ["O", 0.1597, 0.8658, 0.5555], ["O", 0.3257, 0.0581, 0.6883], ["O", 0.0018, 0.5039, 0.965], ["Zn", 0.0096, 0.1778, 0.657], ["Ba", 0.4443, 0.6537, 0.6246], ["N", 0.1274, 0.1881, 0.7838], ["O", 0.6445, 0.6998, 0.8224], ["Zn", 0.3076, 0.0605, 0.7222], ["Zn", 0.2689, 0.5083, 0.5686], ["O", 0.5808, 0.8938, 0.6038], ["N", 0.3017, 0.9811, 0.7529], ["O", 0.4172, 0.7926, 0.7777], ["O", 0.4954, 0.546, 0.6648], ["O", 0.2496, 0.2147, 0.7265], ["Zn", 0.1355, 0.2148, 0.6994], ["Ba", 0.0635, 0.2562, 0.8258], ["Zn", 0.0356, 0.9935, 0.7853], ["Zn", 0.8373, 0.4994, 0.5694], ["Ba", 0.2238, 0.1321, 0.8961], ["Ba", 0.7375, 0.8016, 0.672], ["O", 0.6659, 0.8178, 0.5548], ["O", 0.8187, 0.6403, 0.867], ["Zn", 0.8294, 0.4907, 0.9494], ["Zn", 0.8015, 0.8399, 0.8035], ["Ba", 0.162, 0.7122, 0.5861], ["O", 0.7427, 0.676, 0.714], ["Ba", 0.9712, 0.873, 0.7291], ["N", 0.945, 0.1796, 0.6241], ["O", 0.1567, 0.3473, 0.9649], ["Zn", 0.3287, 0.4999, 0.6824], ["O", 0.818, 0.647, 0.9648]]}, "definitions": "The barrier for holes is the channel's valence edge less the insulator's, and that for electrons is the insulator's conduction edge less the channel's. By our own rule, the glass's valence edge passes over one filled level for every 20 anions, which in oxides usually puts it 0.2 to 0.7 eV under the highest, and with nitrogen can put it further. Its conduction edge passes over up to as many empty levels that are spread over fewer than ten atoms.", "run_times": ["r²SCAN and HSE06 on the channel's crystal (4 atoms): 11 s on 16 vCPUs (Intel Xeon).", "melt, quench and vibrations of the glass with PET-MAD, 6 runs (111 atoms): 1,650 to 3,143 s each on 4 vCPUs (AMD EPYC).", "r²SCAN relaxation of the glass in the DFT code, 6 runs (111 atoms): 178 to 2,429 s each on 16 vCPUs (AMD EPYC, Intel Xeon).", "levels of the glass in the DFT code, once with HSE06 and twice with dielectric-dependent PBE0, 6 runs (111 atoms): 497 to 896 s each on 16 vCPUs (AMD EPYC).", "melt and quench of the insulator on the channel with PET-MAD, 10 runs (291 atoms): 720 to 1,824 s each on 16 vCPUs (AMD EPYC, Intel Xeon).", "r²SCAN relaxation of the stack in the DFT code, 10 runs (381 atoms): 644 to 1,978 s each on 16 vCPUs (AMD EPYC, Intel Xeon)."]}